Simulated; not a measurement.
{"formula": "In2Se2S", "space_group": "C2/m", "property": "point defect", "of": {"defect": "N on Se's site", "site": ["Se", "4i", 0.1009, 0, 0.8141]}, "method": {"name": "r²SCAN+rVV10 supercell at one k-point, searched from several starting structures in PBEsol, corrected for its size, and set against HSE06's band edges", "program": "VASP 6.6.1, with our DFT code for the band edges and the permittivity, and pydefect 0.10.1 for the correction", "known_error": "Twenty-four acceptors' levels were 0.26 eV from measured ones on average, and mostly too deep; formation energies were 0.5 eV off for Schottky and Frenkel pairs, nearly all in halides, and a like calculation of neutral oxygen vacancies was 0.8 eV off."}, "notes": ["Only the nearest neighbours are listed, so longer bonds may be left out.", "The remaining notes are on the crystal's structure and ground state.", "The gap in r²SCAN+rVV10 is typically 20 to 30% too narrow, by our tests."], "caution": "Some of these results are doubtful; see the notes after them.", "structure": {"cell": {"a": 20.118, "b": 3.967, "c": 6.797, "beta": 88.14}, "sites": [["In", "4i", 0.1189, 0, 0.4444], ["In", "4i", 0.3357, 0, -0.0011], ["Se", "4i", 0.1009, 0, 0.8141], ["Se", "4i", 0.4396, 0, 0.7226], ["S", "4i", 0.2209, 0, 0.2099]], "relaxed_in": "r²SCAN+rVV10", "starting_structure": "a calculated one from the Alexandria database"}, "values": {"stable_charges": null, "transition_levels": null, "formation_energy_with_fermi_level_at_valence_band_top_eV": null, "formation_energy_with_fermi_level_in_mid_gap_eV": null}, "ground_state": {"method": "r²SCAN+rVV10", "program": "our DFT code", "energy_above_hull_meV_per_atom": 45, "magnetic_order": "none"}, "notes_on_the_results": {"notes": ["The perfect crystal gains by a distortion that a defect or a carrier set off in another calculation, so it is probably unstable at 0 K, and these numbers are for the undistorted form.", "Charges from +1 to −1 were calculated, in a supercell of 50 atoms whose images lie 10.4 Å apart. There, at one mean-value k-point, away from Γ, VASP relaxed nine defect structures with PBEsol, and then, with r²SCAN+rVV10, the best at each charge that the defect held. A relaxation stops, often at its first step in the second functional, once it is predicted to gain under 4 meV more in the first or 8 meV in the second, and that gain is counted. One that runs out of steps may have up to 50 meV left. The size correction (after Kumagai and Oba) uses a static permittivity of 8.2 to 15.2 by axis. Of two sites it is on the one that is lowest at a charge of −1, by 0.04 eV in PBEsol. Its other charges were started only there, and on another site its levels may differ.", "The band edges are HSE06's, by our DFT code, 2.0 eV apart. Aligned by the mean electrostatic potential, HSE06's valence-band top lies 0.28 eV below r²SCAN+rVV10's, and its conduction-band bottom 0.16 eV above r²SCAN+rVV10's, whose gap is 1.55 eV with the supercell's settings. Unless it is said below, a deep level stays put while those edges move, so its depth changes by that edge's shift.", "The defect's levels aren't settled, since at a charge of +1 the whole cell rearranged. Started from the same rearrangement, the perfect supercell gains nothing that matters in PBEsol, so the rearrangement is the defect's own, and reaches too far for this cell.", "The study goes on without counting those runs of the defect, so none of the numbers below is settled. As the Fermi level rises through the gap, the defect's charge goes from 0 to −1. (0/−1) lies 0.85 eV above the valence-band top and 1.14 eV below the conduction-band bottom. A missing state could only deepen the acceptor level.", "At a charge of −1, it has 3 In at 2.03 to 2.11 Å, where Se had 3 In at 2.53 to 2.70 Å, and lies 0.6 Å off the site. At a charge of 0, with one unpaired electron and 84% of the atoms' spin on one N, it has 3 In at 2.13 to 2.25 Å, where Se had 3 In at 2.53 to 2.70 Å, and lies 0.8 Å off the site.", "Formation energy, not settled: 2.89 eV with the Fermi level in mid-gap (3.03 eV at the valence-band top and 1.89 eV at the conduction-band bottom), under the conditions of growth that favour the defect most, with chemical potentials, counted from the elements at 0 K, of −1.03 eV for N and −0.75 eV for Se, in equilibrium with N₂ gas at 1000 K and 1 bar, solid In₂Se₃ (structure by analogy) and solid InSe from the Materials Project. These energies put the crystal 45 meV per atom above its competing phases of other formulas, so it is taken as level with them, which narrows the chemical potentials' range or fixes them.", "At a charge of 0 the defect can capture an electron from the conduction-band bottom, which frees 1.14 eV. Its luminescence isn't settled, since its levels aren't, so these numbers are only for information. The atoms then move, by 4.5 amu^½ Å in mass-weighted distance, and give 0.60 eV to phonons, so the emission peaks at 0.54 eV. Of that relaxation, 0.14 eV is the correction for the cell's size, mostly for the ions' polarisation beyond it. The motion and its forces are only those within the cell. By the forces that set off that motion, the phonons' mean energy is 22 meV, and so the Huang–Rhys factor is 27. That makes the band 0.27 eV wide at half its height in the cold, and 0.43 eV at 300 K. The two states' parabolas cross 0.12 eV up, which is the classical barrier to capture without light. Any error in HSE06's gap passes into these energies.", "At a charge of +1 at least one starting structure didn't settle, or rearranged the whole cell, and is left out.", "These further numbers aren't settled. Another state at a charge of +1 isn't counted, since the whole cell rearranged. If it is counted, then by r²SCAN+rVV10's own states, at +1, 0 and −1, (+1/0) lies 0.23 eV above the valence-band top.", "The remaining notes are on the crystal's structure and ground state.", "The crystal's relaxation moved far from the starting structure."]}, "run_times": {"this_property": ["Our DFT code, r²SCAN single point, 2 runs (10 atoms): 8 s (36 k-points) and 16 s (144 k-points) on 4 vCPUs (AMD EPYC).", "Our DFT code, r²SCAN single point with band energies (10 atoms, 36 k-points, bands at 99 k-points): 9 s on 16 vCPUs (AMD EPYC).", "Our DFT code, r²SCAN single point with band energies, 2 runs (10 atoms, 36 k-points): 8 s (bands at 15 k-points) and 17 s (bands at 59 k-points) on 4 vCPUs (AMD EPYC).", "Our DFT code, HSE06 single point with band energies (10 atoms, 36 k-points, bands at 6 k-points): 94 s on 16 vCPUs (Intel Xeon).", "Our DFT code, r²SCAN single point with band energies (10 atoms, 100 k-points, bands at 4 k-points): 13 s on 4 vCPUs (Intel Xeon).", "Our DFT code, r²SCAN DFPT Γ-point phonons, permittivity and Born charges with their ground state (10 atoms, 60 k-points, 240-point k-mesh for the density and further k-points of its own for the field's response): 96 s on 16 vCPUs (Intel Xeon).", "pydefect, finite-size charge corrections, 13 runs: 2 to 3 s each on 4 vCPUs (AMD EPYC), summing to 35 s.", "Its runs, timed or not, include those on the perfect crystal, and any on an element, but not those behind its hull of competing phases."]}}